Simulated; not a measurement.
{"formula": "BeP2", "space_group": "C2/c", "property": "point defect", "of": {"defect": "Be vacancy", "site": ["Be", "8f", 0.0835, 0.1864, 0.0765]}, "method": {"name": "HSE06 supercell at one k-point, with the atoms held where r²SCAN left them after a search in PBEsol, and corrected for its size", "program": "VASP 6.6.1, with our DFT code for the band gap and the permittivities, and pydefect 0.10.1 for the correction", "known_error": "This sort of defect wasn't checked systematically, but donors' levels deeper than 0.1 eV were 0.3 eV from measured ones on average, and anion vacancies' 0.5 eV."}, "caution": "Some of these results are doubtful; see the notes after them.", "structure": {"cell": {"a": 10.041, "b": 10.04, "c": 7.923, "beta": 108.42}, "sites": [["Be", "8f", 0.0835, 0.1864, 0.0765], ["Be", "8f", 0.1703, 0.4394, 0.4269], ["P", "4e", 0, 0.067, 0.25], ["P", "4e", 0, 0.5578, 0.25], ["P", "8f", 0.0807, 0.312, 0.5796], ["P", "8f", 0.1659, 0.064, 0.9158], ["P", "8f", 0.2462, 0.3122, 0.2531]], "relaxed_in": "r²SCAN", "starting_structure": "a calculated one from the Materials Project"}, "values": {"host_band_gap_eV": 1.55, "stable_charges": [0, -1, -2], "further_charges_may_be_stable": true, "transition_levels": [{"charges": "0/-1", "above_valence_band_eV": 0.73, "below_conduction_band_eV": 0.82}, {"charges": "-1/-2", "above_valence_band_eV": 1.33, "below_conduction_band_eV": 0.22}]}, "ground_state": {"method": "r²SCAN", "program": "our DFT code", "energy_above_hull_meV_per_atom": 0, "magnetic_order": "none"}, "notes_on_the_results": {"notes": ["Charges from +2 to −2 were calculated, in a supercell of 72 atoms whose images lie 10.0 Å apart. There, at one mean-value k-point, away from Γ, VASP relaxed 15 defect structures with PBEsol, and then, with r²SCAN, the best at each charge that the defect held. A relaxation stops, often at its first step in the second functional, once it is predicted to gain under 4 meV more in the first or 8 meV in the second, and that gain is counted. One that runs out of steps may have up to 50 meV left. The size correction (after Kumagai and Oba) uses a static permittivity of 9.2 to 9.4 by axis. Of two sites it is on the one that is lowest at a charge of 0, by 0.47 eV in PBEsol. Its other charges were started only there, and on another site its levels may differ.", "VASP then ran HSE06 on four of the defect's structures and on the perfect cell, with the atoms held. Those are the states that were stable in r²SCAN or might become so, and the hybrid hasn't tested any other charge. The valence-band top is the perfect cell's highest level, moved by r²SCAN's step from its k-point to the true top, and the gap of 1.5 eV is HSE06's by our DFT code.", "As the Fermi level rises through the gap, the defect's charge goes from 0 to −1, then −2. (0/−1) lies 0.73 eV above the valence-band top and 0.82 eV below the conduction-band bottom. (−1/−2) lies 1.33 eV above the valence-band top and 0.22 eV below the conduction-band bottom. No positive state was found to be stable in the gap (though the crossing (+1/0) lies only 0.09 eV inside the valence band).", "Counting from the valence-band top, the study from r²SCAN's energies, in the same gap, has (0/−1) at 0.14 eV; (−1/−2) at 1.47 eV. Not all of that study's levels are settled.", "At a charge of 0, its 4 nearest P (at first 2.12 to 2.19 Å away) move by up to 0.3 Å inwards. At a charge of −1, with one unpaired electron and 58% of the atoms' spin on two P, its 4 nearest P (at first 2.12 to 2.19 Å away) move about 0.1 Å inwards. At a charge of −2, its 4 nearest P (at first 2.12 to 2.19 Å away) move about 0.1 Å inwards.", "That near the conduction-band bottom, and at so high a charge, (−1/−2) may not lie in the gap at all, given the error of the correction for the cell's size.", "The study in r²SCAN has these doubts, which the hybrid hasn't tested. Two or more of the vacancy's holes can bond the anions around it in many ways, and the search began from few of those. In our tests on cations' vacancies a wider one lowered some states by over 1 eV, and changed the stable charges of 25 of 38, mostly by adding a positive one low in the gap. So at the charges that hold that many holes the energy may be too high, and a stable charge or a level may be missing or wrong.", "The remaining notes are on the crystal's structure and ground state.", "At its size, the gap in r²SCAN is typically 20 to 40% too narrow, by our tests, and can be under half the real one."]}, "run_times": {"this_property": ["Our DFT code, r²SCAN single point (24 atoms, 32 k-points): 19 s on 4 vCPUs (Intel Xeon).", "Our DFT code, HSE06 single point with band energies (24 atoms, 45 k-points, bands at 4 k-points): 2.4 min on 16 vCPUs (AMD EPYC).", "Our DFT code, r²SCAN single point with band energies (24 atoms, 48 k-points, bands at 4 k-points): 22 s on 4 vCPUs (Intel Xeon).", "Our DFT code, r²SCAN DFPT Γ-point phonons, permittivity and Born charges with their ground state (24 atoms, 60 k-points, further k-points of its own for the field's response): 52 s on 16 vCPUs (AMD EPYC).", "pydefect, finite-size charge corrections, 18 runs: 2 to 3 s each on 4 vCPUs, summing to 40 s.", "Its runs, timed or not, include those on the perfect crystal, and the semilocal search for the defect's structures."]}}